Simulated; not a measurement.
{"formula": "Ba2NdBiO6", "space_group": "C2/m", "property": "refractive index and optical absorption", "method": {"name": "r²SCAN by independent particles, moved to HSE06's gap, without excitons, local fields, phonons or spin–orbit coupling", "program": "our DFT code"}, "notes": ["If p, d or f levels of Bi form a band edge, spin–orbit coupling mixes them, which can brighten a weak or forbidden transition, though not one that parity forbids. The 4f electrons of Nd are held in the core, so every transition from or to them is missing, and the real crystal can absorb light below these onsets.", "The onsets share the error of HSE06's gap. In our tests on six semiconductors with 4f electrons in the core, HSE06's gap was narrower than the measured one, mostly an edge of absorption, by 0.35 eV on average and by up to 0.6.", "Coordinates of k are in the reciprocal axes of the conventional cell.", "The remaining notes are on the crystal's structure and ground state.", "Nd is calculated as trivalent, with its 4f electrons held in the core, so their moment and levels are left out. Its PAW file is pslibrary's, regenerated with an added f projector that was set by agreement with VASP.", "The gap in r²SCAN is usually too narrow, but the 4f levels that are left out, above all Pr's and Tb's, can really lie inside a wide gap, and make the real one narrower still.", "The ground state's values with spin–orbit coupling are our DFT code's without it, plus the changes that VASP finds in r²SCAN, since our DFT code can't add it with our PAW files that hold 4f electrons in the core."], "structure": {"cell": {"a": 10.659, "b": 6.169, "c": 6.222, "beta": 125.24}, "sites": [["Ba", "4i", 0.2481, 0, 0.7413], ["Nd", "2a", 0, 0, 0], ["Bi", "2d", 0, 0.5, 0.5], ["O", "4i", 0.2638, 0, 0.1918], ["O", "8j", 0.0395, 0.2604, 0.3042]], "relaxed_in": "r²SCAN", "starting_structure": "a calculated one from the Materials Project"}, "values": {"refractive_index_at_long_wavelengths": 2.04, "electronic_permittivity": 4.14, "refractive_index_at_589_nm": 2.09, "refractive_index_at_589_nm_by_polarisation": {"along b": 2.08, "nearly perpendicular to the bc plane": 2.09, "at 7° from c": 2.11}, "birefringence_at_long_wavelengths": 0.023, "birefringence_at_589_nm": 0.024, "abbe_number": 24, "onset_of_direct_absorption_at_1_per_μm_eV": 4.09, "onset_above_band_gap_eV": 0.57, "onset_of_direct_absorption_at_10_per_μm_eV": 4.39, "direct_absorption_at_589_nm_per_μm": 0, "efficiency_of_an_ideal_solar_cell_0.5_μm_thick_by_direct_absorption_percent": 0.1}, "ground_state": {"method": "r²SCAN", "program": "our DFT code", "energy_above_hull_meV_per_atom": 0, "magnetic_order_without_4f_moments": "none"}, "notes_on_the_results": {"notes": ["Every transition is moved up by 1.02 eV, which makes the least direct gap 3.65 eV, as in HSE06. The band gap in HSE06 is 3.52 eV, and without phonons nothing is absorbed between the two.", "The transition across r²SCAN's least direct gap, at the zone-boundary point k = (1, 0, 0), is forbidden or nearly so: its Kane energy 2|p|²/m is under 0.01 eV. The first transition at that point whose mean Kane energy is 1 eV or more lies 0.76 eV higher.", "Direct absorption that is under 1 per μm, but can still matter in a thick piece, begins at the least direct gap of 3.65 eV.", "The polarisations' onsets lie close together: their spread, from where one reaches 1 per μm to where all do, is 0.06 eV.", "Up to 11 eV, the mean ε₂, smoothed, has peaks of 4.9 at 4.8 eV and 6.7 at 7.5 eV."], "on_the_method": {"known_error": "We have no test with 4f electrons held in the core, and in our tests on 54 other crystals with direct gaps over 1.2 eV, it missed the refractive index measured below the gap by 3% on average."}}, "run_times": {"this_property": ["Our DFT code, HSE06 single point with band energies (10 atoms, 60 k-points, bands at 6 k-points): 83 s on 16 vCPUs (AMD EPYC).", "Our DFT code, r²SCAN single point with independent-particle optics, 2 runs (10 atoms, 5×5×5 k-mesh): 15 s (1 k-point for the optics, 33 empty bands) and 8.8 min (50 empty bands) on 4 vCPUs (AMD EPYC).", "Together these used 58 vCPU-minutes."]}}